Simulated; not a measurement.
{"formula": "KClO4", "space_group": "Pnma", "property": "lattice thermal conductivity", "of": {"temperature_K": 600}, "method": {"name": "the phonons' Boltzmann equation with three-phonon, four-phonon and isotope scattering, and wave-like tunnelling between branches, on forces from r²SCAN", "program": "The DFT code, phono3py 4.13 and FourPhonon 1.3, with our own scripts for the force constants", "known_error": "In our tests near 300 K, some in PBEsol, crystals that were too anharmonic for this method or had imaginary modes came out at 0.3 to 4 times the measured value."}, "notes": ["An element's sites are numbered in the order in which the structure lists them.", "Wavevectors q are in the reciprocal axes of the conventional cell.", "The remaining notes are on the crystal's structure and ground state.", "The gap in r²SCAN is typically 20 to 30% too narrow, by our tests."], "caution": "Some of these results are doubtful; see the notes after them.", "structure": {"cell": {"a": 8.788, "b": 5.636, "c": 7.238}, "sites": [["K", "4c", 0.1807, 0.25, 0.1593], ["Cl", "4c", 0.0701, 0.25, 0.6874], ["O", "4c", 0.1951, 0.25, 0.5571], ["O", "4c", 0.4264, 0.25, 0.9084], ["O", "8d", 0.0809, 0.0406, 0.8041]], "relaxed_in": "r²SCAN", "starting_structure": "a measured one from the Crystallography Open Database"}, "values": {"conductivity_W_per_m_K": null}, "ground_state": {"method": "r²SCAN", "program": "dft", "energy_above_hull_meV_per_atom": 28, "magnetic_order": "none"}, "notes_on_the_results": {"notes": ["The conductivity isn't settled, since the calculation gives its phonons a mean width of 59.6% of their frequencies, counting none as over 100%, which is too wide for the method, whose limit is 8%. That width may be the method's error, since the crystal has stiff bonds, with phonons up to 1204 cm⁻¹, and where such bonds swing, as in a molecular ion, this method can overstate four-phonon scattering. Without four-phonon scattering, whose calculated rates are unsure once they are so high, the mean width would be 7.8%. The fitted force constants give no imaginary phonon.", "The solution itself came to 1.41 W/(m K), as a mean over directions. That and the figures below may be far off, and count as no values. In our tests, crystals that were too anharmonic mostly came out at 0.4 to 0.9 times their measured conductivities, but CuI at 4 times. The force constants were fitted to the forces in 58 randomly displaced supercells, with Born charges found by perturbation theory with r²SCAN.", "By direction, the solution came to 1.50 W/(m K) along a, 1.37 along b and 1.37 along c.", "The heat capacity is 2.41 MJ/(m³ K). In displacements as large as classical thermal motion's, the cubic forces are 20% of the harmonic ones. The strongest bonds set that figure, which says little of a loosely held atom. Over all the modes, most of which carry little heat, the phonons' widths are on average 59.6% of their frequencies, and would be 7.8% without four-phonon scattering. Four-phonon collisions make 71% of the scattering of those that carry the heat.", "Half of the heat is carried by phonons below 32 cm⁻¹, and nine tenths below 616, in a spectrum that reaches 1204 and whose widest gap runs from 633 to 950. Half is carried by free paths of over 0.60 nm, in modes that hold 0.50% of the heat capacity. Half is carried by phonons that are faster than 1.8 km/s, and half by those that live longer than 0.47 ps. These medians follow whichever modes still carry the heat, so more scattering can raise them.", "By frequency, in steps of 100 cm⁻¹ from zero, the shares of the heat are 79, 9, 0, 0, 2, 0 and 7%, with 4% above 700. By branch, counted from the lowest at each wavevector, the first 6 carry 21, 23, 26, 2, 1 and 1%, and the other 66 together 27%.", "These are the 8 modes with the largest shares of the heat on this mesh of 245 wavevectors, each with its number of equivalent wavevectors, its frequency, speed and lifetime, and their joint share: branch 3 at q = (1/5, 0, 0), ×2, 27 cm⁻¹, 3.4 km/s, 1.3 ps, 6.7%; branch 3 at q = (0, 0, 1/7), ×2, 26 cm⁻¹, 3.9 km/s, 1.0 ps, 5.3%; branch 2 at q = (0, 0, 1/7), ×2, 14 cm⁻¹, 2.1 km/s, 3.1 ps, 4.9%; branch 3 at q = (0, 1/7, 0), ×2, 29 cm⁻¹, 3.3 km/s, 0.87 ps, 4.7%; branch 1 at q = (0, 1/7, 0), ×2, 14 cm⁻¹, 1.7 km/s, 2.6 ps, 3.5%; branch 2 at q = (1/5, 1/7, 1/7), ×8, 28 cm⁻¹, 2.3 km/s, 0.45 ps, 3.1%; branch 3 at q = (1/5, 0, 1/7), ×4, 37 cm⁻¹, 3.4 km/s, 0.34 ps, 2.8%; branch 1 at q = (1/5, 1/7, 1/7), ×8, 23 cm⁻¹, 1.8 km/s, 0.58 ps, 2.6%. The modes nearest Γ also stand for the longer waves that the mesh misses, so their shares, and those of the lowest frequencies, depend on the mesh. The four-phonon rates are sampled at random, so the lifetime and share of a mode that is scattered mostly that way can be far off.", "It would be 16% higher without four-phonon scattering, the same with one isotope of each element, and the same by relaxation times. Tunnelling between modes gives 97% of it, or 1.4 W/(m K), which is left out of the shares of the heat above. In grains of 100 nm, whose walls scatter every phonon, it is 1.41 W/(m K), or 100% as much. That includes 1.4 W/(m K) of tunnelling, which was calculated again with the walls' scattering added to the modes' widths. Of the heat in those grains, tunnelling aside, half is carried below 32 cm⁻¹ and nine tenths below 616, and the lowest three branches carry 69%. With tunnelling, the conductivity within such a grain is 1.50 W/(m K) along a, 1.37 along b and 1.37 along c. Tunnelling isn't calculated again for the mean values without four-phonon scattering and with one isotope of each element, but is held at 1.4 W/(m K).", "By the fitted force constants, the lowest optical mode at Γ is 52 cm⁻¹, moving the atoms mostly along b, with 67% of its kinetic energy on O (40% on O2 and 19% on O3), 20% on Cl and 12% on K; and the lowest mode of the waves that double the cell, at q = (0, 0, 1/2), is 32 cm⁻¹, moving the atoms mostly along b, with 50% of its kinetic energy on O (25% on O3 and 18% on O2), 29% on K and 21% on Cl. Under 40 cm⁻¹ the fit can be off by tens of cm⁻¹, and can hide a weak instability. A mode can be low because its atoms are heavy, so these shares needn't show which atom is held most loosely.", "At 600 K its phonons are strongly damped. Heat then also shifts their frequencies, which is left out, and can change the value by a third or more. The widths and the four-phonon share may be too high, and the conductivity too low, since the crystal has stiff bonds, with phonons up to 1204 cm⁻¹, and where such bonds swing, as in a molecular ion, this method can overstate four-phonon scattering.", "A separate calculation of its harmonic spectrum, by frozen waves, found no imaginary mode at its own wavevectors.", "The remaining notes are on the crystal's structure and ground state.", "Only estimates put some other structures of this formula higher, so one may still be lower. They rest partly on a stored DFT result in the DFT code's r²SCAN+rVV10, shifted by a fit to the scale of the DFT code's r²SCAN, and partly on structures that a learned potential relaxed, and DFT didn't."]}, "run_times": {"this_property": ["Drawing of randomly displaced supercells: 2 s on 4 vCPUs (AMD EPYC).", "r²SCAN single point, 62 runs: from 5 s (72 atoms, 4 k-points) to 25 s (120 atoms, 6 k-points) on 16 vCPUs (AMD EPYC), summing to 14 min.", "r²SCAN DFPT permittivity and Born charges with their ground state (24 atoms, 24 k-points, further k-points of its own for the field's response): 35 s on 4 vCPUs (Intel Xeon 6975P-C).", "phono3py and FourPhonon, phonon Boltzmann transport with three-phonon scattering and randomly sampled four-phonon processes, after a fit of force constants to given forces (24 atoms, 245 three-phonon q-points): 5.7 min on 16 vCPUs (AMD EPYC).", "Together these used 5.2 vCPU-hours."]}}